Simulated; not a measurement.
{"formula": "CaPtAuAl2", "space_group": "I4mm", "property": "relaxed structure and formation energy", "method": {"name": "r²SCAN", "program": "dft", "known_error": "On alloys and other crystals with few anions or none in our tests, it missed measured formation enthalpies by 0.05 eV per atom and volumes by 1.5% on average. Its competing phases and elements may have used any of our builds. Put on one zero, their energies agreed within 0.13 meV per atom in nine of ten, but about one magnetic run in fifty ended in another state."}, "notes": ["A learned potential took the relaxation's first steps, and DFT finished it. No distortion of lower symmetry was looked for, except any that an order of spins or orbitals brings, so the crystal may be unstable against one.", "The values with spin–orbit coupling rest on a further run, with no atom moved. All the others leave it out.", "The hull is built from a list of measured and predicted phases of these elements, in the same method. Most of those were relaxed by a learned potential and then loosely by DFT, which in a few left the potential's cell as it was.", "In our tests the cohesive energies of 22 transition metals missed by 0.4 eV per atom on average, and a compound carries its elements' errors in proportion.", "The states at the Fermi level are averaged over about 0.1 eV.", "The formation energy is relative to fcc Ca, fcc Pt, fcc Au and fcc Al.", "Our list of phases has no other structure of this formula, so none was compared."], "values": {"formation_energy_eV_per_atom": -0.898, "energy_above_hull_meV_per_atom": 40, "cohesive_energy_eV_per_atom": 4.57, "band_gap_eV": 0.0, "states_at_fermi_level_per_eV_per_atom": 0.46, "unenhanced_sommerfeld_coefficient_mJ_per_K2_per_mol_of_atoms": 1.07, "density_g_per_cm3": 8.27, "volume_Å3_per_atom": 19.52, "magnetic_order": "none", "formation_energy_with_spin_orbit_eV_per_atom": -0.906, "band_gap_with_spin_orbit_eV": 0.0, "states_at_fermi_level_with_spin_orbit_per_eV_per_atom": 0.46, "dimensions_of_bonding": 3, "is_polar": true, "nearest_neighbours_Å": {"Pt–Al": 2.48, "Au–Al": 2.6, "Ca–Au": 3.22}, "neighbours": {"Ca": "4 Au at 3.22 Å, 4 Pt at 3.26 Å and 8 Al (4 at 3.47 and 4 at 3.57 Å)", "Pt": "4 Al at 2.48 Å, 1 Au at 2.76 Å and 4 Ca at 3.26 Å", "Au": "4 Al at 2.60 Å, 1 Pt at 2.76 Å and 4 Ca at 3.22 Å", "Al": "2 Pt at 2.48 Å, 2 Au at 2.60 Å, 4 Al at 2.93 Å and 4 Ca (2 at 3.47 and 2 at 3.57 Å) [distorted cuboctahedron]"}, "lowest_mixture_of_other_formulas": [{"formula": "Pt2Al3", "space_group": "P-3m1", "share_of_atoms": 0.333, "formation_energy_eV_per_atom": -1.083, "structure_is_from": "the Materials Project"}, {"formula": "Ca3Au4Al4", "space_group": "Immm", "share_of_atoms": 0.244, "formation_energy_eV_per_atom": -0.736, "structure_is_from": "Alexandria"}, {"formula": "CaAu", "space_group": "P2_1/m", "share_of_atoms": 0.222, "formation_energy_eV_per_atom": -0.853, "structure_is_by_analogy": true}, {"formula": "CaPt3Al5", "space_group": "Pnma", "share_of_atoms": 0.2, "formation_energy_eV_per_atom": -1.036, "structure_is_by_analogy": true}], "energy_above_that_mixture_meV_per_atom": 40}, "structure": {"cell": {"a": 4.143, "c": 11.37}, "sites": [["Ca", "2a", 0, 0, 0], ["Pt", "2a", 0, 0, 0.3752], ["Au", "2a", 0, 0, 0.6176], ["Al", "4b", 0, 0.5, 0.2556]], "relaxed_in": "r²SCAN", "before_relaxation": {"source": "a calculated one from the Open Quantum Materials Database", "space_group": "I4mm", "cell": {"a": 4.152, "c": 11.523}, "sites": [["Ca", "2a", 0, 0, 0], ["Pt", "2a", 0, 0, 0.3774], ["Au", "2a", 0, 0, 0.6177], ["Al", "4b", 0, 0.5, 0.2571]]}}, "notes_on_the_results": {"notes": ["No lower state came from starting with parallel spins."]}, "run_times": {"relaxation_and_ground_state": ["The learned potential PET-MAD, first guess at the structure, which DFT may not use (5 atoms): 10 s on 4 vCPUs (AMD EPYC).", "r²SCAN single point, 5 runs (5 atoms): from 12 s (400 k-points, light settings) to 19 s (864 k-points) on 4 vCPUs (Intel Xeon), summing to 75 s.", "r²SCAN relaxation, 2 runs (5 atoms, 4 steps): 19 s (400 k-points) and 33 s (864 k-points) on 4 vCPUs (Intel Xeon).", "r²SCAN single point with band energies (5 atoms, 512 k-points, bands at 187 k-points): 20 s on 4 vCPUs (Intel Xeon).", "r²SCAN single point with density of states (5 atoms, 243 k-points, 1,944-point k-mesh for the density of states): 20 s on 4 vCPUs (Intel Xeon).", "r²SCAN+SOC single point with density of states (5 atoms, 243 k-points, 1,944-point k-mesh for the density of states): 24 s on 16 vCPUs (AMD EPYC).", "Together these used 18 vCPU-minutes."]}}